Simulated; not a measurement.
{"material": "amorphous SiO₂/largely crystalline HfO₂ with an oxide layer of 50% Rb and 50% Ta", "family": "dipole layers between amorphous silica and largely crystalline hafnia", "design": {"dopant": "Rb", "codopant": "Ta", "share": 50}, "added_cations_1e14_per_cm2": {"Rb": 3.63, "Ta": 3.63}, "method": "Learned potentials made this structure. NEP89 quenched the two films, and PET-MAD relaxed them, and then, with every mass set to 25 u, melted the middle of the stack at 5000 K, held it at 3200 K for 4.5 ps, cooled it to 1400 K in 9 ps and then to 100 K, and relaxed it. r²SCAN at 500 eV (PAW, Γ point, dipole correction) then relaxed it for up to 12 steps, towards 0.12 eV/Å. Atoms tagged 0 stayed where the potentials put them, and those tagged 2 moved as one body. The undoped stacks' and crystalline oxides' values were calculated beforehand in the DFT code, with the same PAW files. A threshold shift is the vacuum step of a blank, which is the same stack with a layer of HfO₂, less this stack's.", "check_against_measurements": "This method missed its check: for six elements, differences between mean shifts were 0.32 V off, where 0.25 was allowed and predicting no change gives 0.44. That supports a large change's direction, and not its size. The other quantities are unchecked. No measured shift was compared for Rb.", "limits": "There is no silicon channel, gate metal or fixed charge, and the layer was put at the interface by hand. The potentials have no explicit long-range electrostatics. PET-MAD's energies favour large dipoles more than r²SCAN's do, so it probably exaggerates differences between layers. The slab's free faces can set its gap. The melt's height is fixed by an assumed volume for each oxide, which the added thickness mostly repeats.", "note": "This is one small glass. Its step scatters from glass to glass by 0.6 to 1.2 V, depending on the layer, so only the mean of many is a prediction. A state's shares are as the DFT code divides it among the atoms, and another division would give other shares.", "zero_of_the_shifts": "The blank only adds HfO₂ to HfO₂, which should shift nothing, yet its vacuum step lies 0.26 ± 0.05 V from that of the stack with no layer, for an unknown cause. So the zero of these shifts is unsure by about that much, and those from the blank were mostly more negative than the measured ones.", "threshold_shift_of_all_cells_V": {"mean": -1.18, "standard_error": 0.084, "cells": 128, "mean_from_the_stack_with_no_layer": -0.916}, "r2SCAN": {"vacuum_step_hafnia_less_silica_eV": -0.917, "slab_gap_eV": 4.177, "highest_filled_state_shares": {"O": 0.95, "Si": 0.0, "Hf": 0.05, "Rb": 0.0, "Ta": 0.0}, "lowest_empty_state_shares": {"O": 0.4, "Si": 0.0, "Hf": 0.6, "Rb": 0.0, "Ta": 0.0}, "threshold_shift_V": -0.453, "largest_force_left_eV_per_angstrom": 0.11, "dopants": {"Rb": {"effective_coordination_number": 5.8, "oxygen_bond_angstrom": 2.972, "share_of_its_oxygens_on_Si": 0.52, "share_of_its_oxygens_on_Hf": 0.52}, "Ta": {"effective_coordination_number": 4.83, "oxygen_bond_angstrom": 1.934, "share_of_its_oxygens_on_Si": 0.06, "share_of_its_oxygens_on_Hf": 0.83}}, "Si_O_Si_bridges": 46, "oxygens_on_one_Si": 5, "O_O_bonds": 0}, "structure_from_the_learned_potentials": {"cell_angstrom": [10.5, 10.5, 30.0], "elements": "O O Si O O O O Si Si O O Si O O O Si O O Si Si Si O O Si O O O Si O O Si Si O O O O O Si Si O O O Si Si O O Si O O Si O O O O O O O O O Si O Si Si O O O O Si Si O O Si Hf O O O Hf Hf O O O Hf O Hf O Hf Hf O O Hf Hf O O O O Hf O O O O Hf Hf O Hf Hf O O O O O O O O O Hf Hf Hf Hf O O O O O Hf O O Hf O O O O Hf O O O Hf Hf O O O Hf O O O Rb O O Rb O Ta O Ta O O O Rb Ta Ta Rb O O O O O", "tags": "10001011101011000110110111110011001110110101000100010101111001010000100011221212111121222222212221121212211211221112122212211111111212221122122111111111111111111111", "positions_angstrom": [[9.833, 3.282, 10.029], [0.514, 7.755, 8.25], [7.578, 5.099, 6.289], [5.448, 2.96, 7.643], [8.062, 1.528, 13.099], [6.96, 9.418, 6.072], [10.103, 1.102, 11.459], [9.122, 4.575, 10.72], [2.533, 0.625, 9.606], [1.35, 4.02, 5.705], [10.296, 7.17, 13.585], [0.034, 3.964, 6.689], [1.278, 1.632, 9.471], [3.794, 9.169, 12.743], [3.249, 5.728, 5.935], [6.077, 6.374, 8.543], [7.47, 6.648, 5.715], [9.721, 5.896, 9.861], [10.254, 1.735, 9.982], [3.808, 7.034, 6.699], [5.982, 3.577, 11.108], [7.54, 4.247, 10.795], [5.039, 7.69, 5.87], [6.425, 1.504, 13.413], [1.672, 5.752, 12.374], [6.357, 2.114, 10.322], [5.67, 2.654, 12.585], [5.399, 6.478, 11.504], [6.71, 7.757, 7.976], [0.316, 5.029, 7.88], [6.48, 0.571, 10.018], [2.302, 9.541, 12.206], [4.504, 6.445, 8.073], [2.979, 3.756, 7.776], [6.494, 1.678, 15.029], [2.59, 0.272, 11.178], [9.659, 4.912, 12.213], [4.164, 3.02, 8.6], [0.224, 5.68, 13.192], [7.804, 0.101, 10.851], [4.05, 3.232, 5.452], [1.885, 6.142, 9.77], [5.555, 2.891, 6.037], [8.784, 0.42, 12.106], [9.461, 0.794, 8.883], [3.743, 1.508, 9.008], [9.966, 0.881, 7.353], [5.37, 10.005, 10.643], [0.534, 10.145, 7.041], [2.902, 4.169, 6.185], [2.411, 9.718, 8.78], [6.229, 6.484, 10.11], [6.595, 4.036, 5.525], [5.547, 4.998, 12.087], [0.008, 2.388, 7.077], [5.949, 10.47, 13.146], [5.969, 7.864, 12.218], [3.849, 6.785, 11.273], [1.709, 8.249, 11.379], [0.559, 6.25, 8.891], [9.084, 4.483, 6.123], [5.286, 9.365, 12.156], [1.488, 8.949, 7.695], [4.674, 3.825, 9.981], [8.576, 0.774, 6.543], [6.12, 1.372, 5.862], [6.996, 5.216, 7.824], [7.029, 0.372, 6.798], [2.267, 6.732, 11.229], [2.605, 8.134, 6.809], [6.599, 0.377, 8.422], [6.583, 7.89, 6.351], [10.288, 9.048, 14.405], [5.073, 0.978, 18.586], [6.524, 5.549, 24.54], [1.605, 0.301, 22.734], [5.847, 4.078, 20.692], [2.716, 9.048, 23.016], [8.376, 5.669, 17.022], [9.382, 3.799, 22.535], [1.812, 3.792, 18.757], [9.476, 1.886, 18.619], [10.066, 2.56, 16.659], [0.735, 4.107, 20.356], [4.082, 2.051, 24.504], [6.012, 7.416, 20.646], [0.13, 0.298, 24.121], [4.135, 0.302, 22.54], [9.331, 2.05, 24.495], [2.719, 2.051, 23.025], [7.966, 5.548, 23.012], [9.329, 5.554, 24.491], [6.526, 9.044, 24.54], [8.191, 0.851, 19.772], [1.273, 2.049, 24.548], [5.381, 0.295, 24.125], [4.133, 3.798, 22.541], [6.801, 6.925, 18.786], [1.575, 7.769, 18.736], [6.852, 3.796, 22.733], [4.938, 0.602, 20.582], [5.379, 7.296, 24.118], [2.26, 0.498, 18.366], [5.38, 3.797, 24.126], [7.968, 2.048, 23.018], [7.473, 5.535, 20.957], [2.058, 5.595, 20.949], [1.602, 3.799, 22.734], [5.162, 9.141, 20.371], [10.36, 9.152, 20.542], [9.38, 7.298, 22.529], [6.852, 0.297, 22.73], [6.114, 7.692, 16.039], [8.534, 3.62, 14.915], [5.884, 2.594, 17.82], [0.127, 3.799, 24.123], [9.877, 4.508, 16.138], [2.716, 5.55, 23.018], [1.272, 5.551, 24.542], [9.384, 0.302, 22.533], [2.361, 9.044, 20.957], [4.13, 7.296, 22.534], [6.525, 2.045, 24.544], [3.062, 2.304, 18.497], [6.131, 2.072, 21.102], [0.344, 1.978, 20.249], [1.33, 0.124, 20.068], [4.582, 3.407, 19.287], [10.232, 10.489, 18.47], [10.155, 5.856, 20.283], [4.892, 5.818, 20.52], [0.127, 7.298, 24.115], [7.749, 8.744, 20.885], [1.599, 7.299, 22.723], [4.082, 9.046, 24.49], [7.966, 9.047, 23.01], [8.444, 5.555, 19.15], [0.664, 5.956, 16.879], [6.85, 7.298, 22.723], [1.274, 9.045, 24.54], [0.978, 7.421, 20.631], [9.331, 9.049, 24.486], [4.081, 5.551, 24.496], [0.489, 4.736, 14.476], [8.523, 8.076, 10.597], [1.364, 9.889, 13.429], [9.488, 0.343, 15.139], [4.072, 9.78, 16.195], [4.169, 2.804, 16.829], [7.565, 7.635, 17.046], [9.08, 9.553, 12.832], [0.375, 7.717, 17.268], [9.2, 8.106, 16.021], [1.213, 8.723, 15.953], [9.633, 3.895, 18.941], [3.644, 5.915, 18.026], [8.465, 1.839, 15.481], [8.691, 9.558, 19.45], [3.193, 3.577, 13.76], [9.337, 7.646, 18.584], [7.747, 1.82, 17.281], [3.021, 1.533, 20.638], [7.53, 9.356, 17.927], [6.973, 3.978, 18.943]]}, "structure_after_r2SCAN": {"cell_angstrom": [10.5, 10.5, 30.0], "elements": "O O Si O O O O Si Si O O Si O O O Si O O Si Si Si O O Si O O O Si O O Si Si O O O O O Si Si O O O Si Si O O Si O O Si O O O O O O O O O Si O Si Si O O O O Si Si O O Si Hf O O O Hf Hf O O O Hf O Hf O Hf Hf O O Hf Hf O O O O Hf O O O O Hf Hf O Hf Hf O O O O O O O O O Hf Hf Hf Hf O O O O O Hf O O Hf O O O O Hf O O O Hf Hf O O O Hf O O O Rb O O Rb O Ta O Ta O O O Rb Ta Ta Rb O O O O O", "tags": "10001011101011000110110111110011001110110101000100010101111001010000100011221212111121222222212221121212211211221112122212211111111212221122122111111111111111111111", "positions_angstrom": [[9.831, 3.28, 10.0], [0.514, 7.755, 8.25], [7.578, 5.099, 6.289], [5.448, 2.96, 7.643], [8.067, 1.529, 13.09], [6.96, 9.418, 6.072], [10.106, 1.118, 11.459], [9.136, 4.566, 10.715], [2.535, 0.625, 9.602], [1.35, 4.02, 5.705], [10.316, 7.172, 13.507], [0.034, 3.964, 6.689], [1.278, 1.627, 9.464], [3.806, 9.163, 12.734], [3.249, 5.728, 5.935], [6.077, 6.374, 8.543], [7.47, 6.648, 5.715], [9.728, 5.895, 9.858], [10.258, 1.736, 9.978], [3.808, 7.034, 6.699], [5.992, 3.582, 11.107], [7.554, 4.249, 10.798], [5.039, 7.69, 5.87], [6.433, 1.519, 13.417], [1.719, 5.756, 12.352], [6.368, 2.112, 10.329], [5.686, 2.669, 12.586], [5.419, 6.493, 11.496], [6.71, 7.757, 7.976], [0.316, 5.029, 7.88], [6.49, 0.574, 10.017], [2.319, 9.536, 12.185], [4.504, 6.445, 8.073], [2.979, 3.756, 7.776], [6.517, 1.72, 15.027], [2.604, 0.268, 11.166], [9.706, 4.886, 12.196], [4.164, 3.02, 8.6], [0.267, 5.678, 13.157], [7.815, 0.093, 10.843], [4.05, 3.232, 5.452], [1.898, 6.14, 9.747], [5.555, 2.891, 6.037], [8.79, 0.425, 12.096], [9.461, 0.794, 8.883], [3.743, 1.508, 9.008], [9.966, 0.881, 7.353], [5.379, 10.011, 10.647], [0.534, 10.145, 7.041], [2.902, 4.169, 6.185], [2.411, 9.718, 8.78], [6.25, 6.486, 10.106], [6.595, 4.036, 5.525], [5.564, 5.015, 12.083], [0.008, 2.388, 7.077], [5.952, 10.486, 13.152], [5.985, 7.874, 12.22], [3.877, 6.8, 11.232], [1.73, 8.248, 11.348], [0.559, 6.25, 8.891], [9.084, 4.483, 6.123], [5.298, 9.375, 12.16], [1.488, 8.949, 7.695], [4.692, 3.827, 9.972], [8.576, 0.774, 6.543], [6.12, 1.372, 5.862], [6.996, 5.216, 7.824], [7.029, 0.372, 6.798], [2.295, 6.734, 11.2], [2.605, 8.134, 6.809], [6.599, 0.377, 8.422], [6.583, 7.89, 6.351], [10.309, 9.04, 14.367], [5.117, 1.037, 18.522], [6.622, 5.593, 24.462], [1.703, 0.345, 22.656], [5.937, 4.113, 20.621], [2.814, 9.092, 22.938], [8.443, 5.698, 16.954], [9.48, 3.843, 22.458], [1.906, 3.83, 18.712], [9.535, 1.925, 18.574], [10.124, 2.554, 16.601], [0.809, 4.155, 20.29], [4.18, 2.095, 24.427], [6.094, 7.444, 20.593], [0.228, 0.341, 24.044], [4.233, 0.345, 22.462], [9.429, 2.094, 24.418], [2.817, 2.094, 22.947], [8.064, 5.592, 22.934], [9.427, 5.597, 24.414], [6.624, 9.088, 24.463], [8.245, 0.873, 19.707], [1.371, 2.093, 24.47], [5.479, 0.339, 24.047], [4.231, 3.842, 22.463], [6.854, 6.947, 18.715], [1.63, 7.792, 18.661], [6.95, 3.84, 22.656], [5.034, 0.625, 20.518], [5.477, 7.34, 24.041], [2.318, 0.547, 18.294], [5.478, 3.841, 24.048], [8.066, 2.092, 22.94], [7.557, 5.586, 20.885], [2.137, 5.639, 20.875], [1.7, 3.843, 22.657], [5.244, 9.167, 20.296], [10.436, 9.183, 20.447], [9.478, 7.341, 22.451], [6.95, 0.341, 22.653], [6.126, 7.684, 15.982], [8.599, 3.636, 14.871], [5.954, 2.634, 17.747], [0.225, 3.842, 24.046], [9.93, 4.51, 16.111], [2.814, 5.594, 22.941], [1.37, 5.595, 24.464], [9.482, 0.346, 22.456], [2.437, 9.092, 20.882], [4.228, 7.34, 22.457], [6.623, 2.089, 24.467], [3.148, 2.34, 18.44], [6.21, 2.109, 21.034], [0.409, 2.027, 20.192], [1.405, 0.168, 19.997], [4.675, 3.455, 19.212], [10.289, 10.547, 18.397], [10.231, 5.906, 20.214], [4.976, 5.847, 20.468], [0.225, 7.342, 24.038], [7.83, 8.785, 20.807], [1.697, 7.343, 22.646], [4.18, 9.09, 24.413], [8.064, 9.091, 22.933], [8.52, 5.589, 19.082], [0.742, 5.945, 16.829], [6.948, 7.342, 22.645], [1.372, 9.089, 24.463], [1.059, 7.458, 20.573], [9.429, 9.093, 24.408], [4.179, 5.595, 24.418], [0.544, 4.765, 14.459], [8.536, 8.044, 10.665], [1.373, 9.892, 13.396], [9.522, 0.344, 15.094], [4.008, 9.762, 16.177], [4.235, 2.873, 16.76], [7.59, 7.658, 16.975], [9.087, 9.553, 12.813], [0.422, 7.7, 17.205], [9.245, 8.095, 15.953], [1.259, 8.696, 15.883], [9.733, 3.95, 18.837], [3.732, 5.958, 18.005], [8.521, 1.852, 15.438], [8.768, 9.586, 19.362], [3.475, 3.917, 14.049], [9.379, 7.672, 18.507], [7.81, 1.846, 17.237], [3.114, 1.561, 20.557], [7.598, 9.387, 17.836], [7.072, 4.006, 18.879]]}, "run_times": ["melt and quench of 2 cells with the learned potential PET-MAD, 64 runs (164 atoms): 2,657 to 6,683 s each on 4 vCPUs (AMD EPYC, Intel Xeon).", "r²SCAN relaxation, 128 runs (164 atoms): 102 to 1,099 s each on 16 vCPUs (AMD EPYC, Intel Xeon).", "HSE06 single point, 4 runs (164 atoms): 450 to 1,037 s each on 16 vCPUs (AMD EPYC, Intel Xeon)."]}